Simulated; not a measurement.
{"formula": "Co2Zn11", "space_group": "I-43m", "property": "phonon-limited electrical resistivity", "method": {"name": "An attempt at harmonic phonons and their coupling to each spin's electrons by linear response in PBEsol, without spin–orbit coupling", "program": "dft", "known_error": "It leaves out magnons and disorder of the spins, and in our tests it gave 0.24 to 0.79 times the measured resistivities of seven magnets that are ordered at 300 K, and Fe's current a polarisation of 21%, against 77% measured in a film (arXiv:2412.20531)."}, "notes": ["It's in PBEsol since we don't run r²SCAN's linear response on magnets.", "The remaining notes are on the crystal's structure and ground state.", "r²SCAN can give a metal moments that are too large, or that the real one lacks, and can choose the wrong order."], "structure": {"cell": {"a": 8.837}, "sites": [["Co", "8c", 0.1727, 0.1727, 0.1727], ["Zn", "8c", 0.3964, 0.3964, 0.3964], ["Zn", "12e", 0.3552, 0, 0], ["Zn", "24g", 0.1949, 0.1949, 0.4524]], "relaxed_in": "r²SCAN", "starting_structure": "a measured one from the Crystallography Open Database"}, "values": {"resistivity_300K_microohm_cm": null}, "ground_state": {"method": "r²SCAN", "program": "dft", "energy_above_hull_meV_per_atom": 0, "magnetic_order": "ferromagnetic"}, "notes_on_the_results": {"notes": ["No value is given. PBEsol loses its moments, so the response would be of another state than the ground state's. Either state may be the real one."]}, "run_times": {"this_property": ["PBEsol single point, 2 runs (26 atoms): 18 s (3×3×3 k-mesh, spin-polarised) and 29 s (7×7×7 k-mesh) on 4 vCPUs.", "PBEsol single point (26 atoms, 7×7×7 k-mesh, spin-polarised): 27 s on 16 vCPUs (AMD EPYC).", "PBEsol relaxation (26 atoms, 5×5×5 k-mesh, spin-polarised, 5 steps): 14 s on 16 vCPUs (AMD EPYC).", "Together these used 14 vCPU-minutes."]}}